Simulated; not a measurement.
{"formula": "ThOTe", "space_group": "P4/nmm", "property": "phonon spectrum", "method": {"name": "harmonic phonons by finite displacements in r²SCAN+rVV10", "program": "The DFT code for the forces and phonopy 4.13 for the interpolation, with our own scripts for the force constants and sums", "known_error": "In our tests of r²SCAN on insulators without moments, the highest optical frequency at Γ, without any longitudinal shift, was typically 1.3% from the measured one (91 crystals) and the entropy at 298 K 1.2% (62), with nine in ten within about 6 and 4%, but one soft polar mode was 30% too low."}, "notes": ["The force constants are from frozen waves at 8 distinct wavevectors, on a superlattice that is at least 11 Å across.", "The LO–TO splitting is from Born charges and ε∞ found by perturbation theory with r²SCAN.", "The optical frequencies at Γ are without the shift of the longitudinal modes.", "The sums over the modes are given whether or not the crystal survives to each temperature, and leave out anharmonicity and thermal expansion.", "An instability between the calculated wavevectors could be missed, as could a weak one to a uniform strain.", "The Debye temperature is that of a Debye spectrum with the same mean frequency, and can lie far from the usual one, which rests on the sound waves.", "The dispersion's lines are in the reciprocal axes of the conventional cell, and run from Γ up to the wave that doubles the primitive cell. A point with * is interpolated, which is least sure for the lowest branches, and can make a real mode imaginary. At ζ = 0 the longitudinal modes have their shift for that direction.", "The vibrations are calculated without spin–orbit coupling, which can shift them with such heavy atoms.", "The remaining notes are on the crystal's structure and ground state.", "The ground state's two gaps alone don't show whether spin–orbit coupling has inverted the bands.", "With spin–orbit coupling a gap in r²SCAN+rVV10 is usually too narrow, unless the bands are inverted, so it needn't be nearer the real one than the gap without."], "caution": "The crystal's structure or ground state is in some doubt; see the notes after the results.", "values": {"has_imaginary_modes": false, "highest_frequency_cm-1": 532, "optical_frequencies_at_gamma_cm-1": [84, 84, 110, 110, 111, 111, 133, 133, 163, 256, 256, 335, 388, 388, 409], "highest_longitudinal_frequency_at_gamma_cm-1": 531, "frequencies_at_zone_boundary_cm-1": {"Z": [44, 46, 46, 66, 66, 95, 119, 119, 131, 131, 143, 168, 259, 259, 331, 387, 387, 532], "X": [66, 66, 91, 91, 107, 107, 109, 109, 128, 128, 157, 157, 329, 329, 346, 346, 395, 395], "R": [71, 71, 91, 91, 92, 92, 109, 109, 135, 135, 162, 162, 329, 329, 343, 343, 392, 392], "M": [81, 81, 82, 82, 115, 115, 122, 122, 134, 134, 171, 171, 246, 246, 332, 332, 461, 461], "A": [90, 90, 92, 92, 106, 106, 110, 110, 144, 144, 170, 170, 246, 246, 334, 334, 446, 446]}, "dispersion_cm-1": {"(ζ, 0, 0)": {"ζ = 0": [0, 0, 0, 84, 84, 110, 110, 111, 131, 133, 133, 163, 256, 335, 357, 388, 388, 409], "ζ = 1/8*": [26, 28, 43, 84, 87, 102, 111, 113, 132, 134, 138, 157, 263, 334, 363, 382, 384, 409], "ζ = 1/4*": [49, 55, 76, 86, 87, 94, 109, 126, 127, 139, 142, 149, 280, 335, 368, 373, 375, 407], "ζ = 3/8*": [62, 73, 78, 90, 92, 107, 111, 119, 127, 132, 149, 156, 303, 339, 354, 355, 386, 403], "ζ = 1/2": [66, 66, 91, 91, 107, 107, 109, 109, 128, 128, 157, 157, 329, 329, 346, 346, 395, 395]}, "(ζ, ζ, 0)": {"ζ = 0": [0, 0, 0, 84, 84, 110, 110, 111, 131, 133, 133, 163, 256, 335, 357, 388, 388, 409], "ζ = 1/8*": [33, 36, 63, 82, 95, 98, 113, 114, 129, 137, 143, 152, 255, 334, 374, 376, 380, 413], "ζ = 1/4": [60, 60, 79, 86, 114, 116, 116, 117, 122, 134, 147, 154, 252, 332, 332, 359, 415, 431], "ζ = 3/8*": [73, 76, 78, 93, 106, 116, 120, 124, 130, 138, 162, 164, 248, 277, 332, 340, 448, 452], "ζ = 1/2": [81, 81, 82, 82, 115, 115, 122, 122, 134, 134, 171, 171, 246, 246, 332, 332, 461, 461]}, "(0, 0, ζ)": {"ζ = 0": [0, 0, 0, 84, 84, 110, 111, 111, 133, 133, 143, 163, 256, 256, 335, 388, 388, 531], "ζ = 1/8*": [15, 15, 15, 82, 82, 108, 113, 113, 133, 133, 143, 164, 257, 257, 334, 388, 388, 531], "ζ = 1/4*": [29, 29, 29, 77, 77, 103, 115, 115, 132, 132, 143, 166, 258, 258, 333, 387, 387, 532], "ζ = 3/8*": [40, 41, 41, 70, 70, 97, 118, 118, 131, 131, 143, 167, 258, 258, 332, 387, 387, 532], "ζ = 1/2": [44, 46, 46, 66, 66, 95, 119, 119, 131, 131, 143, 168, 259, 259, 331, 387, 387, 532]}}, "density_of_states": {"bin_width_cm-1": 40, "percent_of_modes": [1, 13, 28, 23, 2, 0, 5, 3, 12, 6, 6, 2, 0, 0]}, "mean_frequency_cm-1": 190, "mean_frequency_by_element_cm-1": {"Th": 108, "O": 348, "Te": 114}, "debye_temperature_of_the_mean_frequency_K": 365, "widest_gap_cm-1": 75, "branch_groups": [{"branches": 12, "range_cm-1": [0, 171], "kinetic_energy_percent": {"Te": 50, "Th": 49}}, {"branches": 6, "range_cm-1": [246, 532], "kinetic_energy_percent": {"O": 98}}], "zero_point_energy_meV_per_atom": 35.4, "vibrational_free_energy_meV_per_atom": {"50 K": 35, "100 K": 30, "200 K": 11, "298 K": -19, "600 K": -152, "1000 K": -387}, "vibrational_entropy_J_per_K_mol_atoms": {"50 K": 4.1, "100 K": 12.2, "200 K": 24.7, "298 K": 33.4, "600 K": 50.0, "1000 K": 62.5}, "isochoric_heat_capacity_J_per_K_mol_atoms": {"50 K": 8.1, "100 K": 15.0, "200 K": 20.7, "298 K": 22.8, "600 K": 24.4, "1000 K": 24.7}, "isochoric_specific_heat_at_298_K_J_per_g_K": 0.182, "mean_on_site_force_constant_N_per_m": {"Th": 191, "O": 118, "Te": 106}, "rms_displacement_along_one_axis_at_298_K_Å": {"Th": 0.069, "O": 0.082, "Te": 0.078}, "rms_displacement_along_one_axis_at_0_K_Å": {"Th": 0.028, "O": 0.057, "Te": 0.035}, "rms_displacement_by_axis_at_298_K_Å": {"Th": {"c": 0.08, "perpendicular to c": 0.063}, "O": {"c": 0.085, "perpendicular to c": 0.08}, "Te": {"c": 0.083, "perpendicular to c": 0.075}}}, "structure": {"origin_choice": 2, "cell": {"a": 4.129, "c": 7.642}, "sites": [["Th", "2c", 0.25, 0.25, 0.1674], ["O", "2a", 0.75, 0.25, 0], ["Te", "2c", 0.25, 0.25, 0.6383]], "relaxed_in": "r²SCAN+rVV10", "starting_structure": "a measured one from the Crystallography Open Database"}, "ground_state": {"method": "r²SCAN+rVV10", "program": "dft", "energy_above_hull_meV_per_atom": 0, "magnetic_order": "none"}, "notes_on_the_results": {"notes": ["The zone's boundary is listed only where a wave doubles the cell. The softest mode there has 73% of its kinetic energy on Th and 22% on Te, and moves the atoms mostly along c.", "The remaining notes are on the crystal's structure and ground state.", "An estimate puts this formula's other structure higher. It rests on a stored DFT result in the DFT code's r²SCAN, shifted by a fit to the scale of the DFT code's r²SCAN+rVV10. Only the shift depends on a structure that a learned potential relaxed.", "At its size, the gap in r²SCAN+rVV10 is typically 20 to 40% too narrow, by our tests, and can be under half the real one."]}, "run_times": {"this_property": ["r²SCAN+rVV10 single point (6 atoms, 512 k-points): 17 s on 4 vCPUs (AMD EPYC).", "r²SCAN+rVV10 single point, 25 runs: from 17 s (6 atoms, 512 k-points) to 85 s (24 atoms, 128 k-points) on 16 vCPUs, summing to 17 min.", "r²SCAN DFPT permittivity and Born charges with their ground state (6 atoms, 294 k-points, 1,183-point k-mesh for the density and further k-points of its own for the field's response): 30 s on 16 vCPUs (AMD EPYC).", "phonopy, phonon spectrum and thermal properties from given force constants (6 atoms): 2 s on 4 vCPUs (AMD EPYC).", "phonopy, phonon density of states from given force constants (6 atoms): 2 s on 4 vCPUs (AMD EPYC).", "phonopy, phonon dispersion from given force constants (6 atoms): 2 s on 4 vCPUs (AMD EPYC).", "Together these used 4.7 vCPU-hours."]}}